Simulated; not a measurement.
{"formula": "Hf", "space_group": "P6_3/mmc", "property": "the elastic constants, and the bulk, shear and Young's moduli", "method": {"name": "small strains, starting from the crystal as relaxed in optB88-vdW", "program": "VASP 6.6.1", "run_in": "optB88-vdW", "as_run": ["VASP strained the relaxed crystal, in optB88-vdW."], "in_general": "The cell is strained slightly along each independent direction, its atoms are relaxed, and the elastic constants are read from the stresses, in the ground state's own method and magnetic order. The moduli are Hill's means for a dense polycrystal at 0 K. They say how a perfect crystal gives at first, and nothing of when it yields or breaks. Our DFT code, VASP or ABINIT gives the forces and stresses, and our own scripts fit the constants to them. Outside our DFT code they also relax the atoms, and they correct VASP's stress for its cutoff."}, "notes": ["VASP strained the relaxed crystal, in optB88-vdW."], "values": {"bulk_modulus_in_GPa": 113, "shear_modulus_in_GPa": 53, "Young's_modulus_in_GPa": 139}, "structure": {"cell": {"a": 3.181, "c": 5.034}, "sites": [["Hf", "2c", "1/3", "2/3", 0.25]], "relaxed_in": "optB88-vdW", "starting_structure": "a measured one from the Crystallography Open Database"}, "notes_on_the_results": {"notes": ["Elastic constants in GPa (atoms relaxed under strains of about 2%, x along a and y in the plane of a and b): C₁₁ = 184, C₁₂ = 74.0, C₁₃ = 74.9, C₃₃ = 199, C₄₄ = 49.4.", "A polycrystal, by Hill's mean: bulk modulus 113 GPa, shear modulus 53.5 GPa, Young's modulus 139 GPa, Poisson's ratio 0.30."]}, "run_times": {"this_calculation": ["The learned potential PET-OMat, finite-difference Hessian to precondition DFT's relaxation, 4 runs (2 atoms): 1 to 9 s each on 4 vCPUs (AMD EPYC), summing to 19 s.", "VASP, optB88-vdW relaxation in a fixed cell for the elastic constants, 4 runs (2 atoms, 10,816 k-points): from 68 s (1 step) to 9.8 min (3 steps) on 16 vCPUs, summing to 21 min.", "Together these used 5.7 vCPU-hours."]}}